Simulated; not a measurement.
{"formula": "Fe2InBr8", "space_group": "Cm", "property": "band gap", "method": {"name": "HSE06, without phonons or spin–orbit coupling", "program": "dft", "known_error": "In our tests on 44 magnetic insulators of 3d metals, HSE06 missed the measured gap, mostly an edge of absorption, by 0.7 eV on average, and was usually too wide."}, "notes": ["Whether the gap is direct is judged in the zone of the magnetic cell, which is twice as large as the crystal's primitive cell and folds its bands.", "HSE06 with spin–orbit coupling isn't set up here for magnets.", "Spin–orbit coupling, which is left out, may change this gap.", "The remaining notes are on the crystal's structure and ground state.", "r²SCAN+U+rVV10 can choose the wrong magnetic order, or give one to a crystal that really has none.", "With a U, an order of the d orbitals can distort a crystal far more than it really does."], "structure": {"cell": {"a": 13.669, "b": 7.749, "c": 6.413, "beta": 92.07}, "sites": [["Fe", "2a", 0, 0, 0], ["Fe", "2a", 0.3552, 0, 0.2165], ["In", "2a", 0.1756, 0, 0.6158], ["Br", "2a", 0.0093, 0, 0.3834], ["Br", "2a", 0.3566, 0, 0.8468], ["Br", "2a", 0.5154, 0, 0.3324], ["Br", "2a", 0.8362, 0, 0.8817], ["Br", "4b", 0.1035, 0.2383, 0.8565], ["Br", "4b", 0.2654, 0.2352, 0.3651]], "relaxed_in": "r²SCAN+U+rVV10 (U = 2.5 eV on Fe)", "starting_structure": "a calculated one from the Alexandria database"}, "values": {"band_gap_eV": 1.42, "gap_type": "indirect", "least_direct_gap_eV": 1.59, "band_gap_with_spin_orbit_eV": null, "sizes_of_the_largest_moments_within_atomic_spheres_μB": {"Fe": 3.89, "Br": 0.2}}, "ground_state": {"method": "r²SCAN+U+rVV10", "program": "dft", "energy_above_hull_meV_per_atom": 91, "band_gap_eV": 1.1, "magnetic_order": "antiferromagnetic"}, "notes_on_the_results": {"notes": ["The remaining notes are on the crystal's structure and ground state.", "The crystal's relaxation began in space group C2/m with 11 atoms in the primitive cell, and didn't keep that symmetry."]}, "run_times": {"this_property": ["HSE06 single point with band energies, 2 runs (22 atoms, 18 k-points, bands at 6 k-points, spin-polarised): 43 to 62 s each on 32 vCPUs (AMD EPYC).", "PBEsol+U single point, 2 runs (22 atoms, 4 k-points, spin-polarised): 14 to 15 s each on 4 vCPUs (Intel Xeon).", "PBEsol+U search for the lowest filling of the orbitals (22 atoms, 4 k-points, spin-polarised, light settings): 59 s on 4 vCPUs (Intel Xeon).", "Together these used 62 vCPU-minutes."]}}